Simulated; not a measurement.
{"formula": "YTeF", "space_group": "P4/nmm", "property": "lattice thermal conductivity", "of": {"temperature_K": 300}, "method": {"name": "the phonons' Boltzmann equation with three-phonon, four-phonon and isotope scattering, and wave-like tunnelling between branches, on forces from r²SCAN+rVV10", "program": "The DFT code, phono3py 4.13 and FourPhonon 1.3, with our own scripts for the force constants", "known_error": "In our test of r²SCAN near 300 K on 7 crystals with such strongly damped phonons, it was typically a factor of 1.4 from the measured value, and mostly too low."}, "notes": ["The crystal is taken as perfectly ordered, and any mixing of its elements on one kind of site, as in a solid solution, would usually lower the conductivity, and greatly if their masses differ widely.", "The conductivity is a mean over directions, for the perfect lattice as it is at 0 K, whether or not that survives to this temperature.", "The force constants were fitted to the forces in 108 randomly displaced supercells, with Born charges found by perturbation theory with r²SCAN.", "The strongest bonds set the cubic forces' share, which says little of a loosely held atom.", "The carriers' medians are weighted by the heat that each mode carries, and that of the free path needn't be the product of the other two. These medians follow whichever modes still carry the heat, so more scattering can raise them.", "The carriers' speed along a direction is only its part that way, and the figures that name no direction are of the mean.", "Branches are counted from the lowest at each wavevector.", "The phonons' mesh has 2,025 wavevectors, and a listed mode's share of the heat is that of all its equivalent wavevectors together. The modes nearest Γ also stand for the longer waves that the mesh misses, so their shares, and those of the lowest frequencies, depend on the mesh.", "Tunnelling between branches is in the conductivity, and is left out of the shares of the heat and of the medians.", "Wavevectors q are in the reciprocal axes of the conventional cell.", "The values leave out spin–orbit coupling.", "The remaining notes are on the crystal's structure and ground state.", "With spin–orbit coupling a gap in r²SCAN+rVV10 is usually too narrow, so it needn't be nearer the real one than the gap without."], "caution": "Some of these results are doubtful; see the notes after them.", "structure": {"origin_choice": 2, "cell": {"a": 4.029, "c": 7.565}, "sites": [["Y", "2c", 0.25, 0.25, 0.1923], ["Te", "2c", 0.25, 0.25, 0.6467], ["F", "2a", 0.75, 0.25, 0]], "relaxed_in": "r²SCAN+rVV10", "starting_structure": "a calculated one from the Alexandria database"}, "values": {"conductivity_W_per_m_K": 2.0, "conductivity_by_axis_W_per_m_K": {"a": 2.5, "b": 2.5, "c": 0.98}, "isotopically_pure_conductivity_W_per_m_K": 2.0, "conductivity_in_100_nm_grains_W_per_m_K": 1.7, "conductivity_by_axis_within_one_100_nm_grain_W_per_m_K": {"a": 2.1, "b": 2.1, "c": 0.88}, "frequency_below_which_heat_is_carried_in_100_nm_grains_cm-1": {"50%": 76, "90%": 157}, "percent_of_heat_by_the_lowest_three_branches_in_100_nm_grains": 55, "lattice_thermal_diffusivity_mm2_per_s": 1.0, "isochoric_heat_capacity_MJ_per_m3_K": 1.91, "heat_carriers": {"median_free_path_nm": 6.4, "median_speed_km_per_s": 2.5, "median_lifetime_ps": 2.8, "percent_of_heat_capacity_that_carries_half_the_heat": 2.4}, "heat_carriers_along_the_best_direction": {"median_speed_km_per_s": 2.1, "median_lifetime_ps": 2.9, "percent_of_heat_capacity_that_carries_half_the_heat": 1.3}, "heat_carriers_along_the_worst_direction": {"median_speed_km_per_s": 1.4, "median_lifetime_ps": 2.0, "percent_of_heat_capacity_that_carries_half_the_heat": 1.7}, "frequency_below_which_heat_is_carried_cm-1": {"50%": 66, "90%": 151}, "percent_of_heat_by_frequency_cm-1": {"0 to 25": 12, "25 to 50": 24, "50 to 75": 20, "75 to 100": 13, "100 to 125": 12, "125 to 150": 8, "150 to 175": 3, "175 to 200": 1, "200 to 225": 2, "over 225": 4}, "percent_of_heat_by_branch": {"1": 16, "2": 22, "3": 23, "4": 7, "5": 6, "6": 8, "7 to 18": 18}, "modes_that_carry_the_most_heat": [{"branch": 3, "at": "q = (1/15, 0, 0)", "equivalent_wavevectors": 4, "frequency_cm-1": 25, "speed_km_per_s": 4.5, "lifetime_ps": 29, "percent_of_heat": 4.4}, {"branch": 2, "at": "q = (1/15, 0, 0)", "equivalent_wavevectors": 4, "frequency_cm-1": 18, "speed_km_per_s": 3.3, "lifetime_ps": 45, "percent_of_heat": 3.6}, {"branch": 3, "at": "q = (1/15, 1/15, 0)", "equivalent_wavevectors": 4, "frequency_cm-1": 40, "speed_km_per_s": 5.0, "lifetime_ps": 15, "percent_of_heat": 2.3}, {"branch": 3, "at": "q = (1/15, 0, 1/9)", "equivalent_wavevectors": 8, "frequency_cm-1": 34, "speed_km_per_s": 4.5, "lifetime_ps": 7.9, "percent_of_heat": 1.9}, {"branch": 2, "at": "q = (1/15, 0, 1/9)", "equivalent_wavevectors": 8, "frequency_cm-1": 22, "speed_km_per_s": 3.1, "lifetime_ps": 16, "percent_of_heat": 1.8}, {"branch": 3, "at": "q = (2/15, 1/15, 0)", "equivalent_wavevectors": 8, "frequency_cm-1": 60, "speed_km_per_s": 4.7, "lifetime_ps": 7.6, "percent_of_heat": 1.5}, {"branch": 3, "at": "q = (1/15, 1/15, 1/9)", "equivalent_wavevectors": 8, "frequency_cm-1": 45, "speed_km_per_s": 4.8, "lifetime_ps": 5.8, "percent_of_heat": 1.4}, {"branch": 3, "at": "q = (2/15, 1/15, 1/9)", "equivalent_wavevectors": 16, "frequency_cm-1": 64, "speed_km_per_s": 4.5, "lifetime_ps": 3.6, "percent_of_heat": 1.3}], "heat_capacity_weighted_anharmonic_linewidth_percent_of_frequency": 6.4, "cubic_forces_at_classical_thermal_displacements_percent_of_harmonic": 15, "four_phonon_percent_of_heat_carrying_phonons_scattering": 10, "tunnelling_percent_of_conductivity": 11}, "ground_state": {"method": "r²SCAN+rVV10", "program": "dft", "energy_above_hull_meV_per_atom": 94, "magnetic_order": "none"}, "notes_on_the_results": {"notes": ["The conductivity would be 11% higher without four-phonon scattering, and 1% lower in the relaxation-time approximation.", "Our own correction for the longest sound waves, which phono3py's mesh samples poorly, gives 8% of the conductivity.", "The grains' walls are taken to scatter every phonon. The conductivity in grains includes 0.22 W/(m K) of tunnelling, which was calculated again with the walls' scattering added to the modes' widths. The values by axis within one grain include tunnelling.", "Tunnelling isn't calculated again for the mean values without four-phonon scattering and with one isotope of each element, but is held at 0.22 W/(m K).", "By the fitted force constants, the lowest optical mode at Γ is 83 cm⁻¹, moving the atoms mostly perpendicular to c, with 53% of its kinetic energy on Te and 47% on Y; and the lowest mode of the waves that double the cell, at Z, is 50 cm⁻¹, moving the atoms mostly perpendicular to c, with 69% of its kinetic energy on Te and 30% on Y. A mode can be low because its atoms are heavy, so these shares needn't show which atom is held most loosely.", "At 300 K its phonons are strongly damped. Heat then also shifts their frequencies, which is left out, and can change the value by a third or more.", "A separate calculation of its harmonic spectrum, by frozen waves, found no imaginary mode at its own wavevectors.", "The remaining notes are on the crystal's structure and ground state.", "Another structure of this formula, one built by analogy in space group P2_1/m, lies 43 meV per atom below the crystal.", "At its size, the gap in r²SCAN+rVV10 is typically 20 to 40% too narrow, by our tests, and can be under half the real one."]}, "run_times": {"this_property": ["Drawing of randomly displaced supercells: 1 s on 4 vCPUs (AMD EPYC).", "r²SCAN+rVV10 single point, 90 runs: from 9 s (18 atoms, 18 k-points) to 28 s (30 atoms, 2×2×2 k-mesh) on 4 vCPUs (Intel Xeon), summing to 27 min.", "r²SCAN+rVV10 single point, 22 runs: from 6 s (30 atoms, 12 k-points) to 24 s (30 atoms, 3×3×3 k-mesh) on 16 vCPUs, summing to 5.0 min.", "r²SCAN DFPT permittivity and Born charges with their ground state (6 atoms, 192 k-points, 600-point k-mesh for the density and further k-points of its own for the field's response): 1.8 min on 4 vCPUs (Intel Xeon).", "phono3py and FourPhonon, phonon Boltzmann transport with three-phonon scattering and randomly sampled four-phonon processes, after a fit of force constants to given forces (6 atoms, 2,025 three-phonon q-points): 2.9 min on 16 vCPUs (AMD EPYC).", "Together these used 4.0 vCPU-hours."]}}